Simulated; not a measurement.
{"formula": "RbCrReO6", "space_group": "C2", "property": "relaxed structure and formation energy", "method": {"name": "r²SCAN+U (U = 1 eV on Cr)", "program": "dft", "known_error": "On oxides and halides with a U in our tests, it missed measured formation enthalpies by 0.03 eV per atom and volumes by 1% on average. Its competing phases and elements may have used any of our builds. Put on one zero, their energies agreed within 0.13 meV per atom in nine of ten, but about one magnetic run in fifty ended in another state."}, "notes": ["A learned potential took the relaxation's first steps, and DFT finished it. No distortion of lower symmetry was looked for, except any that an order of spins or orbitals brings, so the crystal may be unstable against one.", "The values with spin–orbit coupling rest on a further run, with no atom moved and the spins started along c. All the others leave it out.", "The hull is built from a list of measured and predicted phases of these elements, in the same method. Most of those were relaxed by a learned potential and then loosely by DFT, which in a few left the potential's cell as it was.", "The energies of the metals with a U, and of O₂, F₂ and Cl₂, each have a shift that is fitted to measured formation enthalpies.", "A label such as O1 counts that element's sites, in the structure's order.", "The formation energy is relative to bcc Rb, Cr's fitted energy, hcp Re and O₂'s fitted energy.", "Our list of phases has no other structure of this formula, so none was compared.", "In our tests on oxides, the gap in r²SCAN with a U missed measured ones by 0.5 eV on average, and was about as often too wide as too narrow.", "r²SCAN+U can choose the wrong magnetic order, or give one to a crystal that really has none."], "caution": "Some of these results are doubtful; see the notes after them.", "structure": {"cell": {"a": 4.983, "b": 9.115, "c": 6.188, "beta": 92.09}, "sites": [["Rb", "2a", 0, 0, 0], ["Cr", "2b", 0, 0.3481, 0.5], ["Re", "2b", 0, 0.6687, 0.5], ["O", "4c", 0.12, 0.5069, 0.3394], ["O", "4c", 0.2092, 0.7939, 0.3237], ["O", "4c", 0.2165, 0.2111, 0.3167]], "relaxed_in": "r²SCAN+U (U = 1 eV on Cr)", "before_relaxation": {"source": "a calculated one from the Alexandria database", "space_group": "C2", "cell": {"a": 5.082, "b": 9.229, "c": 6.293, "beta": 91.68}, "sites": [["Rb", "2a", 0, 0, 0], ["Cr", "2b", 0, 0.3455, 0.5], ["Re", "2b", 0, 0.6677, 0.5], ["O", "4c", 0.1133, 0.5065, 0.3351], ["O", "4c", 0.2049, 0.7945, 0.3245], ["O", "4c", 0.2131, 0.2075, 0.32]]}}, "values": {"formation_energy_eV_per_atom": -1.946, "energy_above_hull_meV_per_atom": 180, "band_gap_eV": 1.18, "gap_is_direct": false, "least_direct_gap_eV": 1.2, "density_g_per_cm3": 4.96, "volume_Å3_per_atom": 15.6, "magnetic_order": "ferromagnetic", "kind_of_order_is_decided_in_this_method": false, "net_moment_μB_per_formula_unit": 2.0, "formation_energy_with_spin_orbit_eV_per_atom": -1.938, "band_gap_with_spin_orbit_eV": 1.16, "dimensions_of_bonding": 3, "is_polar": true, "nearest_neighbours_Å": {"Re–O": 1.82, "Cr–O": 1.85, "Rb–O": 2.88}, "neighbours": {"Rb": "6 O (2 at 2.88, 2 at 2.91 and 2 at 2.92 Å) [RbO₆ octahedron, angles 75 to 107°; 6 more O at 3.60 to 3.67 Å]", "Cr": "6 O (2 at 1.85, 2 at 1.87 and 2 at 2.02 Å)", "Re": "6 O (2 at 1.82, 2 at 1.89 and 2 at 1.91 Å)", "O1": "1 Cr at 1.87 Å, 1 Re at 1.89 Å (Cr–O–Re 102°) and 1 Rb at 2.88 Å", "O2": "1 Cr at 1.85 Å, 1 Re at 1.91 Å (Cr–O–Re 105°) and 1 Rb at 2.91 Å", "O3": "1 Re at 1.82 Å, 1 Cr at 2.02 Å (Re–O–Cr 101°) and 1 Rb at 2.92 Å"}, "shortest_distances_of_other_pairs_Å": {"Cr–Re": 2.92}, "lowest_mixture_of_other_formulas": [{"formula": "RbReO4", "space_group": "I4_1/a", "share_of_atoms": 0.667, "formation_energy_eV_per_atom": -2.149, "structure_is_from": "the Materials Project"}, {"formula": "CrO2", "space_group": "P4_2/mnm", "share_of_atoms": 0.333, "formation_energy_eV_per_atom": -2.077, "structure_is_from": "the Materials Project"}], "energy_above_that_mixture_meV_per_atom": 180}, "notes_on_the_results": {"notes": ["Through its 6 O, Cr shares edges with 3 Re. Through its 6 O, Re shares edges with 3 Cr. That count leaves out Rb.", "The magnetic order is undecided, since the lowest states are too close to rank with confidence.", "Occupations of the d shells' natural orbitals, out of 1 for each spin, with U = 1 eV on Cr: Cr, majority 0.97, 0.95, 0.40 × 2, 0.37 and minority 0.32, 0.30, 0.23, 0.14, 0.12.", "The electrons with a U may settle in several states, and this is the lowest that a search found in this cell.", "The band gap is indirect, from a point near k = (0.32, 0, −0.17) to the zone-boundary point k = (0.5, 0.5, −0.5). Both edges of the gap belong to the majority spin. The least direct gap within one spin lies at the zone-boundary point k = (0.5, 0.5, −0.5). Here k is in the reciprocal axes of the conventional cell."]}, "run_times": {"relaxation_and_ground_state": ["The learned potential PET-OMat, first guess at the structure, which DFT may not use (9 atoms): 11 s on 4 vCPUs (AMD EPYC).", "r²SCAN+U single point, 13 runs: from 4 s (9 atoms, 48 k-points, light settings) to 13 s (18 atoms, 24 k-points, spin-polarised, light settings) on 4 vCPUs (AMD EPYC), summing to 1.8 min.", "r²SCAN+U single point, 5 runs (spin-polarised): from 8 s (36 atoms, 12 k-points, light settings) to 29 s (36 atoms, 80 k-points) on 16 vCPUs (AMD EPYC), summing to 68 s.", "r²SCAN+U search for the lowest filling of the orbitals, 2 runs (9 atoms, 3×3×3 k-mesh, spin-polarised, light settings): 5 to 13 s each on 4 vCPUs (AMD EPYC).", "r²SCAN+U relaxation (9 atoms, 60 k-points, spin-polarised, 9 steps): 12 s on 16 vCPUs (AMD EPYC).", "r²SCAN+U single point with band energies, 3 runs (9 atoms, 320 k-points, spin-polarised): from 11 s (bands at 58 k-points) to 13 s (bands at 151 k-points) on 16 vCPUs (AMD EPYC), summing to 35 s.", "r²SCAN+U single point with band energies (9 atoms, 48 k-points, bands at 18 k-points, spin-polarised): 10 s on 4 vCPUs (AMD EPYC).", "r²SCAN+U+SOC single point with band energies (9 atoms, 48 k-points, bands at 18 k-points): 8 s on 16 vCPUs (AMD EPYC).", "Together these used 43 vCPU-minutes."]}}